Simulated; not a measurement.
{"formula": "AgCuGa2Te2Se2", "space_group": "C2", "property": "point defect", "of": {"defect": "Se on Te's site"}, "method": {"name": "HSE06 supercell at one k-point, with the atoms held where r²SCAN+rVV10 left them after a search in PBEsol, and corrected for its size", "program": "VASP 6.6.1, with our DFT code for the band gap and the permittivities, and pydefect 0.10.1 for the correction", "known_error": "This sort of defect wasn't checked systematically, but donors' levels deeper than 0.1 eV were 0.3 eV from measured ones on average, and anion vacancies' 0.5 eV."}, "notes": ["Charges from +2 to −2 were calculated, in a supercell of 48 atoms whose images lie 11.1 Å apart. There, at one mean-value k-point, away from Γ, VASP relaxed 16 defect structures with PBEsol, and then, with r²SCAN+rVV10, the best at each charge that the defect held. A relaxation stops, often at its first step in the second functional, once it is predicted to gain under 4 meV more in the first or 8 meV in the second, and that gain is counted. One that runs out of steps may have up to 50 meV left. The size correction (after Kumagai and Oba) uses a static permittivity of 12.0 to 12.6 by axis.", "An electron that might trap itself beside it wasn't sought. Only the nearest neighbours are listed, so longer bonds may be left out.", "The remaining notes are on the crystal's structure and ground state.", "r²SCAN+rVV10 puts Cu's and Ag's filled d levels too high, so such a compound's gap is typically 0.6 to 1.1 eV too narrow, and can close.", "With spin–orbit coupling a gap in r²SCAN+rVV10 is usually too narrow, so it needn't be nearer the real one than the gap without."], "values": {"host_band_gap_eV": 1.19, "stable_charges": [0], "transition_levels": []}, "structure": {"cell": {"a": 8.38, "b": 11.56, "c": 5.911, "beta": 134.21}, "sites": [["Ag", "2a", 0, 0, 0], ["Cu", "2b", 0, 0.7792, 0.5], ["Ga", "2a", 0, 0.5096, 0], ["Ga", "2b", 0, 0.2717, 0.5], ["Te", "4c", 0.2378, 0.6477, 0.9853], ["Se", "4c", 0.2315, 0.3855, 0.466]], "relaxed_in": "r²SCAN+rVV10", "starting_structure": "a calculated one from the Materials Project"}, "ground_state": {"method": "r²SCAN+rVV10", "program": "our DFT code", "energy_above_hull_meV_per_atom": 34, "magnetic_order": "none"}, "notes_on_the_results": {"notes": ["VASP then ran HSE06 on one of the defect's structures and on the perfect cell, with the atoms held. Those are the states that were stable in r²SCAN or might become so, and the hybrid hasn't tested any other charge. The valence-band top is the perfect cell's highest level, moved by r²SCAN's step from its k-point to the true top, and the gap of 1.2 eV is HSE06's by our DFT code. These values leave out spin–orbit coupling, which narrows the ground state's gap by 0.12 eV.", "The defect is neutral at every Fermi level, with no level found in the gap. No positive state was found to be stable in the gap. No negative state was found to be stable in the gap.", "Counting from the valence-band top, the study from r²SCAN+rVV10's energies, in the same gap, has no level in the gap.", "At a charge of 0, it has 1 Cu at 2.44 Å, 2 Ga at 2.46 Å and 1 Ag at 2.61 Å, where Te had 1 Cu at 2.56 Å, 2 Ga at 2.61 Å and 1 Ag at 2.74 Å."]}, "run_times": {"this_property": ["Our DFT code, r²SCAN single point, 2 runs (8 atoms): 11 s (48 k-points) and 45 s (200 k-points) on 4 vCPUs (Intel Xeon).", "Our DFT code, r²SCAN single point with band energies, 3 runs (8 atoms): from 13 s (112 k-points, bands at 4 k-points) to 39 s (120 k-points, bands at 180 k-points) on 4 vCPUs, summing to 75 s.", "Our DFT code, HSE06 single point with band energies (8 atoms, 75 k-points, bands at 2 k-points): 1.9 min on 16 vCPUs (Intel Xeon 6975P-C).", "Our DFT code, r²SCAN DFPT Γ-point phonons, permittivity and Born charges with their ground state (8 atoms, 200 k-points, further k-points of its own for the field's response): 2.9 min on 16 vCPUs (AMD EPYC).", "pydefect, finite-size charge corrections, 14 runs: 1 to 2 s each on 4 vCPUs (AMD EPYC), summing to 23 s.", "Its runs, timed or not, include those on the perfect crystal, and the semilocal search for the defect's structures."]}}